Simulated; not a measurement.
{"what": "Modifying a surface, as before an etch: added F, on bare Pd(100)", "coverage": "24 F atoms in the cell, which is 19.8 per nm², or 3/2 for each (1×1) cell of the unreconstructed face", "series": "The coverage changes, through 1, 4, 8, 12, 16, 24 and 32 in the cell.", "method": "Plane-wave PAW DFT in our DFT code, with a smooth cutoff centred on 570 eV, a Γ-centred 3×3 mesh, a dipole correction, and Gaussian smearing of 0.2 eV, extrapolated to zero. Slabs and gases were relaxed in r²SCAN+rVV10. RPBE and rev-vdW-DF2 are single points on the r²SCAN+rVV10 structures and lattice, and of those only rev-vdW-DF2 has dispersion. The cell keeps the untreated lattice, so a modified layer can be strained. Energies have no zero-point, thermal or spin–orbit terms, and none is a barrier. Each slab's energy had a search for lower electronic states, spin-polarised ones included. Each gas is the lowest of a few shapes, in each functional's own lowest spin, which needn't be the measured ground state.", "starting_surface": "Pd₈₀, over 121.1 Å². The slab was cut from the bulk crystal, with 5 atomic layers. The lowest 2 are held at the bulk's places.", "search": "Basin hopping with short anneals, on the learned potentials PET-MAD-XS and PET-MAD-S (1.6), which have no spin, tried 22,493 structures, with the added atoms on the surface, in its bonds and beneath it. From the lowest, 200 more were tried on another learned potential. The lowest structures with other added elements were also tried here, first on a learned potential. The surface's own atoms could move, but none was added or lost. A structure didn't count if a molecule had come off, if two like added atoms had bonded, if one lay among the held atoms, or if it stood over 6 Å above the starting top. DFT calculated 20 of them and relaxed 6, with PET-MAD-S choosing the optimiser's steps. The lowest in this cell needn't be the real surface's form, nor one that it can reach.", "known_errors": "This kind's check against measurements passed for structures, and missed for energies and levels. In r²SCAN+rVV10, 25 bond lengths of adatoms on metals, Si and Ge were off by a mean 1.3% (0.03 Å), and the commonest site was right in all 30 layers, though for I on Ni(100) the lowest structure was a rebuilt one, and not the measured overlayer. It overbound H, O, Cl and I on metals by a mean 12% of the bond to the free atom (0.41 eV in 14 cases, against a mark of 8%), and by 28% in the four with a halogen. On those 14, rev-vdW-DF2 erred by 12% and RPBE by 5%. They take the lowest calculated coverage, which can be below the measured one. In r²SCAN+rVV10, eight changes of a work function, ionisation energy or electron affinity were off by a mean 38% (0.51 eV, against a mark of 25%), and 11 of 12 measured signs were right. The largest error was 87% (2.6 eV), for O on diamond, where the search found a rebuilt layer that the real surface needn't have. Against nine measured enthalpies of reactions among main-group gases, the bare electronic energies were off by a mean 2% (0.16 eV) in r²SCAN+rVV10, 8% in RPBE, 5% in rev-vdW-DF2 and 2% in HSE06. Against four of tungsten's fluorides, which also lack spin–orbit coupling, r²SCAN+rVV10 overbound by a mean 7% (0.9 eV). Removal energies haven't been checked against measurements, and aren't etch rates. They can jump by several eV between coverages, with how well the hole heals. Of about 1,600 whose remaining atoms another calculation also reached, a fifth were over 10% lower with the rest in its lowest known form. RPBE's removal energies can be far below the others'. In one test each on Si, TiN and HfO₂, relaxing the slabs in RPBE at its own volume raised them by 1, 5 and 19% (up to 0.65 eV), which closed under a fifth of that difference. A second search, twice as hard and from another seed, ended over 0.05 eV a cell above or below the first in 3 of 78 plain overlayers, and in 33 of 76 rebuilt layers. Those 33 differed by a median 3% of the mean reaction energy (0.04 eV), and four by over 10%. On the same structures and one k-point, VASP differed from our DFT code by a mean 0.7% in both 173 reaction energies (0.01 eV) and 100 removal energies (0.03 eV). Lower structures can still have been missed. A rebuilt layer's shift of levels depends on the structure that its search ended in, which all the methods share. In 76 such layers a second search moved it by a mean 22% (0.24 eV) in r²SCAN+rVV10, and by up to 2 eV, with a change of sign. It moved 78 plain overlayers' shifts by a mean 4%, and seven of those by 0.05 to 0.5 eV.", "doubts": ["Some of these results are doubtful; see the notes after them."], "lowest_structure_in_r²SCAN+rVV10": "Back bonds broken in the cell: 48. Added atoms that lie beneath a neighbour: 12. Atoms other than H, N, O, S and halogens that lie over 1.2 Å from the starting places that they best match: 8 Pd (up to 3.2 Å; 4 lifted by over 1.5 Å, and at most 3.2). With so many moved, another matching of the atoms could give far fewer broken and new bonds.", "reaction_energies_eV (negative is downhill)": [{"reaction": "1/2 F₂(g) → F(surface)", "mean_from_the_starting_surface": {"r²SCAN+rVV10": -2.24, "RPBE": -1.68, "rev-vdW-DF2": -1.95}, "methods_on_its_sign": "they agree", "mean_from_16_to_24_in_the_cell": {"r²SCAN+rVV10": -1.94, "RPBE": -1.61, "rev-vdW-DF2": -1.75}}, {"reaction": "F(g) → F(surface)", "mean_from_the_starting_surface": {"r²SCAN+rVV10": -3.11, "RPBE": -2.66, "rev-vdW-DF2": -3.13}, "methods_on_its_sign": "they agree"}, {"reaction": "HF(g) → F(surface) + 1/2 H₂(g)", "mean_from_the_starting_surface": {"r²SCAN+rVV10": 0.57, "RPBE": 1.02, "rev-vdW-DF2": 0.76}, "methods_on_its_sign": "they agree"}], "taking_off_an_atom": {"about": "The energy to take one atom of the surface into the gas, alone or with ligands from within 5 Å. PET-MAD-S ranked up to 12 unlike atoms that have enough within that reach, mostly with only their own and the nearest others, and DFT relaxed what the easiest of those left behind. That had no further search, so each value is an upper bound on its reaction's energy in this cell. A lone atom was taken from a modified site. Bonds and moves are net changes, since a like atom can drop into the hole. Only these products were tried.", "from_this_surface": [{"leaves_as": "Pd(g)", "its_unpaired_electrons_in_r²SCAN+rVV10": 0, "energy_eV": {"r²SCAN+rVV10": 4.7, "RPBE": 3.12, "rev-vdW-DF2": 4.27}, "methods_on_the_sign": "they agree", "bonds_cut": {"Pd–Pd": 7, "Pd–F": 1}, "net_bonds_gained_by_the_rest": {"Pd–F": 2}, "atoms_tried": 4, "largest_move_of_the_rest_Å": 0.65, "doubts": ["Some of these results are doubtful; see the notes after them."], "notes_on_the_results": {"doubts": ["It's magnetic in r²SCAN+rVV10 (32.1 μB over all atoms) but hardly or not at all in rev-vdW-DF2, so that may be r²SCAN's known excess of magnetism.", "In r²SCAN+rVV10 the program warned of: unconfirmed state.", "In RPBE the program warned of: unconfirmed state.", "In rev-vdW-DF2 the program warned of: unconfirmed state."]}}, {"leaves_as": "PdF₂(g)", "its_unpaired_electrons_in_r²SCAN+rVV10": 2, "energy_eV": {"r²SCAN+rVV10": 3.73, "RPBE": 1.11, "rev-vdW-DF2": 3.01}, "methods_on_the_sign": "they agree", "bonds_cut": {"Pd–Pd": 8, "Pd–F": 5}, "net_bonds_gained_by_the_rest": {"Pd–F": 2}, "its_ligands": "It had 1 of its 2 ligands, but by the net change it left 1 of those behind, and took 2 from other atoms.", "atoms_tried": 4, "largest_move_of_the_rest_Å": 1.2, "doubts": ["Some of these results are doubtful; see the notes after them."], "notes_on_the_results": {"doubts": ["It's magnetic in r²SCAN+rVV10 (30.5 μB over all atoms) but hardly or not at all in RPBE, so that may be r²SCAN's known excess of magnetism.", "In r²SCAN+rVV10 the program warned of: unconfirmed state.", "In RPBE the program warned of: unconfirmed state.", "In rev-vdW-DF2 the program warned of: unconfirmed state."]}}], "from_the_starting_surface": [{"leaves_as": "Pd(g)", "its_unpaired_electrons_in_r²SCAN+rVV10": 0, "energy_eV": {"r²SCAN+rVV10": 5.07, "RPBE": 3.61, "rev-vdW-DF2": 4.66}, "methods_on_the_sign": "they agree", "bonds_cut": {"Pd–Pd": 8}, "atoms_tried": 1, "largest_move_of_the_rest_Å": 0.07, "doubts": ["Some of these results are doubtful; see the notes after them."], "notes_on_the_results": {"doubts": ["It's magnetic in r²SCAN+rVV10 (28.3 μB over all atoms) but hardly or not at all in RPBE, so that may be r²SCAN's known excess of magnetism.", "In r²SCAN+rVV10 the program warned of: unconfirmed state.", "In RPBE the program warned of: unconfirmed state.", "In rev-vdW-DF2 the program warned of: unconfirmed state."]}}]}, "the_modified_layer": {"about": "All in r²SCAN+rVV10, as means over each group. For the surface's own atoms, two numbers are the values before and after the modification. Bonds are judged by distance. A back bond joins two of the starting surface's atoms, other than H and terminal groups, and counts as broken once it's 25% longer or another atom has gone into it. ICOHP (more negative for a stronger covalent bond, and not a bond energy) and the bond order ICOBI come from our DFT code's own, still provisional projection, and compare only between bonds of the same elements. Bader's charges are left out where their basins are in doubt. Löwdin's depend on the projection, and show only trends.", "added_atoms": [{"atoms": "12 F, bonded to 2 Pd", "height_over_those_Å": 0.93, "Bader_charge_e": -0.58, "Löwdin_charge_e": -0.5, "F–Pd": {"length_Å": 2.009, "range_Å": [1.96, 2.1], "ICOHP_eV": -2.35, "ICOBI": 0.31}}, {"atoms": "8 F, bonded to 2 Pd, with at least one of those over 0.6 Å above it", "height_over_those_Å": 0.29, "Bader_charge_e": -0.6, "Löwdin_charge_e": -0.51, "F–Pd": {"length_Å": 2.066, "range_Å": [1.95, 2.35], "ICOHP_eV": -2.2, "ICOBI": 0.29}}, {"atoms": "4 F, bonded to 3 Pd, with at least one of those over 0.6 Å above it", "height_over_those_Å": 0.74, "Bader_charge_e": -0.62, "Löwdin_charge_e": -0.53, "F–Pd": {"length_Å": 2.187, "range_Å": [1.96, 2.3], "ICOHP_eV": -1.46, "ICOBI": 0.18}}], "lowest_and_highest_added_atom_over_the_starting_top_Å": [-0.12, 4.02], "mean_distance_to_the_nearest_like_added_atom_Å": {"F": 2.71}, "the_surface's_atoms": [{"atoms": "12 Pd, bonded to 1 F of the added atoms", "rise_Å": 0.01, "Bader_charge_e": [-0.01, 0.27], "change_of_Löwdin_charge_e": 0.25, "size_of_the_Hirshfeld_moment_μB": [0.32, 0.56], "back_bonds_an_atom": {"before": 9.3, "kept": 8.3, "broken": 1.0}, "kept_back_bonds": {"to": "Pd", "length_Å": [2.746, 2.745], "ICOHP_eV": [-0.9, -0.88], "ICOBI": [0.162, 0.172]}}, {"atoms": "4 Pd, bonded to 2 F of the added atoms", "rise_Å": 0.0, "Bader_charge_e": [0.03, 0.26], "change_of_Löwdin_charge_e": 0.18, "size_of_the_Hirshfeld_moment_μB": [0.39, 0.47], "back_bonds_an_atom": {"before": 12.0, "kept": 8.0, "broken": 4.0}, "kept_back_bonds": {"to": "Pd", "length_Å": [2.75, 2.755], "ICOHP_eV": [-0.87, -0.88], "ICOBI": [0.14, 0.16]}}, {"atoms": "4 Pd, bonded to 4 F of the added atoms", "rise_Å": 1.26, "Bader_charge_e": [-0.03, 1.14], "change_of_Löwdin_charge_e": 0.95, "size_of_the_Hirshfeld_moment_μB": [0.28, 0.1], "back_bonds_an_atom": {"before": 8.0, "kept": 1.0, "broken": 7.0}, "kept_back_bonds": {"to": "Pd", "length_Å": [2.751, 2.722], "ICOHP_eV": [-1.06, -0.82], "ICOBI": [0.193, 0.167]}}, {"atoms": "4 lifted Pd, bonded to 4 F of the added atoms", "rise_Å": 3.19, "Bader_charge_e": [-0.03, 1.16], "change_of_Löwdin_charge_e": 0.95, "size_of_the_Hirshfeld_moment_μB": [0.28, 0.01], "back_bonds_an_atom": {"before": 8.0, "kept": 0.0, "broken": 8.0}}], "broken_back_bonds_in_the_cell": 48, "the_cell's_net_and_summed_absolute_moments_μB": {"before": [28.15, 28.3], "after": [31.98, 31.9]}}, "levels_eV": {"work_function_before_and_after": {"r²SCAN+rVV10": [5.14, 6.51], "RPBE": [4.9, 6.2], "rev-vdW-DF2": [5.39, 6.59]}, "its_change": {"r²SCAN+rVV10": 1.38, "RPBE": 1.3, "rev-vdW-DF2": 1.2}}, "other_structures": {"others_that_r²SCAN+rVV10_relaxed_to_within_0.01_to_0.2_eV_a_cell": 1}, "structure": {"about": "Relaxed in r²SCAN+rVV10, in Cartesian Å, and without its 32 deepest atoms.", "cell": [[11.004, 0.0, 0.0], [0.0, 11.004, 0.0], [0.0, 0.0, 27.0]], "added": ["F 3.01 8.19 13.78", "F 3.01 2.69 13.78", "F 2.49 5.44 13.78", "F 2.49 10.94 13.78", "F 4.90 5.87 12.47", "F 4.90 0.37 12.47", "F 0.61 8.62 12.47", "F 0.61 3.12 12.46", "F 5.23 8.63 12.14", "F 5.23 3.12 12.14", "F 0.27 5.88 12.14", "F 0.27 0.37 12.14", "F 9.19 2.69 11.24", "F 9.19 8.19 11.24", "F 7.32 5.44 11.24", "F 7.32 10.94 11.24", "F 1.54 8.44 9.85", "F 1.54 2.94 9.85", "F 3.96 5.69 9.85", "F 3.96 0.19 9.85", "F 4.15 8.48 9.64", "F 4.15 2.98 9.64", "F 1.35 5.73 9.64", "F 1.35 0.23 9.64"], "others": ["Pd 3.84 9.78 12.95", "Pd 3.84 4.28 12.95", "Pd 1.66 1.53 12.95", "Pd 1.66 7.03 12.95", "Pd 4.53 7.15 11.02", "Pd 4.52 1.64 11.02", "Pd 0.98 9.90 11.02", "Pd 0.98 4.39 11.02", "Pd 9.57 9.64 9.78", "Pd 9.57 4.14 9.78", "Pd 6.93 6.89 9.78", "Pd 6.93 1.39 9.78", "Pd 9.63 6.80 9.75", "Pd 9.63 1.30 9.75", "Pd 6.87 9.56 9.75", "Pd 6.87 4.05 9.75", "Pd 10.94 10.98 7.84", "Pd 5.56 8.23 7.84", "Pd 10.94 5.48 7.84", "Pd 5.56 2.73 7.84", "Pd 2.74 8.24 7.83", "Pd 2.74 2.74 7.83", "Pd 2.77 5.49 7.83", "Pd 2.77 10.99 7.83", "Pd 0.00 8.24 7.83", "Pd 0.00 2.73 7.83", "Pd 5.50 5.48 7.83", "Pd 5.50 10.99 7.83", "Pd 8.28 8.23 7.78", "Pd 8.28 2.73 7.78", "Pd 8.22 5.48 7.78", "Pd 8.22 10.98 7.78", "Pd 1.38 9.63 5.90", "Pd 4.12 6.88 5.90", "Pd 1.38 4.13 5.90", "Pd 4.12 1.38 5.90", "Pd 4.13 4.12 5.89", "Pd 1.37 6.88 5.89", "Pd 4.13 9.63 5.89", "Pd 1.37 1.37 5.89", "Pd 6.88 4.12 5.87", "Pd 9.63 6.87 5.87", "Pd 6.88 9.62 5.87", "Pd 9.63 1.37 5.87", "Pd 9.64 9.63 5.87", "Pd 6.86 6.88 5.87", "Pd 9.64 4.13 5.87", "Pd 6.86 1.37 5.87"]}, "notes_on_the_results": {"doubts": ["It's magnetic in r²SCAN+rVV10 (31.9 μB over all atoms) but hardly or not at all in rev-vdW-DF2, so that may be r²SCAN's known excess of magnetism.", "Of the starting surface: It's magnetic in r²SCAN+rVV10 (28.3 μB over all atoms) but hardly or not at all in RPBE, so that may be r²SCAN's known excess of magnetism.", "Of the starting surface: In r²SCAN+rVV10 the program warned of: unconfirmed state.", "Of the starting surface: In RPBE the program warned of: unconfirmed state.", "Of the starting surface: In rev-vdW-DF2 the program warned of: unconfirmed state."]}, "run_times": ["r²SCAN+rVV10 relaxation of the starting surface in our DFT code, with other functionals' single points (80 atoms): 10,379 s on 16 vCPUs (Intel Xeon).", "r²SCAN+rVV10 relaxations of a gas in our DFT code, with other functionals' single points, 6 runs (1 to 3 atoms): 29 to 1,939 s each on 8 vCPUs (AMD EPYC, Intel Xeon).", "relaxations with the treatment undone, on the learned potential PET-MAD-S (1.6): 32 s on 32 vCPUs (Intel Xeon Platinum 8488C).", "r²SCAN+rVV10 relaxations of the surfaces that products leave behind, in our DFT code, with other functionals' single points, 2 runs (79 to 103 atoms): 2,116 to 15,586 s each on 32 vCPUs (AMD EPYC, Intel Xeon Platinum 8488C).", "basin hopping on the learned potentials PET-MAD-XS and PET-MAD-S (1.6), 2 runs (104 atoms): 2,561 to 2,632 s each on 16 vCPUs (AMD EPYC).", "random changes to structures, with no calculation: 8 s on 4 vCPUs (AMD EPYC).", "relaxations with a learned potential, and not DFT, 3 runs (104 atoms): 1 to 20 s each on one shared H100.", "r²SCAN+rVV10 relaxations of a coverage's candidates in our DFT code, with other functionals' single points (104 atoms): 10,449 s on 32 vCPUs (AMD EPYC)."]}